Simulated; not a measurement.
{"formula": "Sr3CaPtO6", "space_group": "R-3c", "property": "refractive index and optical absorption", "method": {"name": "r²SCAN by independent particles, moved to HSE06's gap, without excitons, local fields, phonons or spin–orbit coupling", "program": "dft", "known_error": "In our tests on 54 crystals with direct gaps over 1.2 eV, it missed the refractive index measured below the gap by 3% on average, while Abbe numbers were about a quarter too high, and absorption near the edge was often only half the measured."}, "notes": ["If p, d or f levels of Pt form a band edge, spin–orbit coupling mixes them, which can brighten a weak or forbidden transition, though not one that parity forbids.", "If this gap lies between the filled and the empty d levels of Pt, excitations within that shell can absorb light far below it.", "The onsets share the error of HSE06's gap. We have no test on such crystals, and in our tests on nine compounds of Pd, Pt or Ir without moments, none an oxide, fluoride or chloride, HSE06 missed the measured gap by 0.3 eV on average, either way.", "The remaining notes are on the crystal's structure and ground state.", "In our tests on compounds of Rh, Ir, Pd, Pt or Au with oxygen or a halogen, the gap in r²SCAN was typically 30 to 50% narrower than HSE06's, which may itself be too wide."], "structure": {"cell": {"a": 9.733, "c": 11.504}, "sites": [["Sr", "18e", 0.3652, 0, 0.25], ["Ca", "6a", 0, 0, 0.25], ["Pt", "6b", 0, 0, 0], ["O", "36f", 0.0242, 0.1802, 0.3938]], "relaxed_in": "r²SCAN", "starting_structure": "a guess, made by putting other elements into another crystal's structure, and relaxing or resizing it with learned potentials"}, "values": {"refractive_index_at_long_wavelengths": 2.02, "electronic_permittivity": 4.08, "refractive_index_at_589_nm": 2.07, "refractive_index_at_589_nm_by_polarisation": {"across c": 2.05, "along c": 2.11}, "birefringence_at_long_wavelengths": 0.052, "birefringence_at_589_nm": 0.058, "abbe_number": 29, "onset_of_direct_absorption_at_1_per_μm_eV": 4.37, "onset_above_band_gap_eV": 0.23, "onset_of_direct_absorption_at_10_per_μm_eV": 4.62, "direct_absorption_at_589_nm_per_μm": 0, "efficiency_of_an_ideal_solar_cell_0.5_μm_thick_by_direct_absorption_percent": 0.0}, "ground_state": {"method": "r²SCAN", "program": "dft", "energy_above_hull_meV_per_atom": 0, "magnetic_order": "none"}, "notes_on_the_results": {"notes": ["Every transition is moved up by 1.32 eV, which makes the least direct gap 4.16 eV, as in HSE06. That is also its band gap, to within 0.02 eV.", "The transition across r²SCAN's least direct gap, at Γ, is forbidden or nearly so: its Kane energy 2|p|²/m is under 0.01 eV. The first transition at that point whose mean Kane energy is 1 eV or more lies 1.26 eV higher.", "The polarisations' onsets lie close together: their spread, from where one reaches 1 per μm to where all do, is 0.07 eV.", "Up to 11 eV, the mean ε₂, smoothed by 0.1 eV, has peaks of 1.1 at 4.8 eV, 5.8 at 6.0 eV, 8.8 at 7.6 eV and 2.1 at 8.3 eV."]}, "run_times": {"this_property": ["HSE06 single point with band energies (22 atoms, 32 k-points, bands at 3 k-points): 39 s on 16 vCPUs (AMD EPYC).", "r²SCAN single point with independent-particle optics, 2 runs (22 atoms, 54 k-points): 24 s (1 k-point for the optics, 85 empty bands) and 16 min (117 empty bands, k·p interpolation between the k-points) on 4 vCPUs (AMD EPYC).", "Together these used 76 vCPU-minutes."]}}